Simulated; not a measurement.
{"material": "Pm-3m FeCo(110) on I4/mmm HfH₂(101)", "family": "joints between two conductors", "design": {"substrate": "HfH2", "film": "FeCo", "fit": 1}, "method": "One abrupt interface between two stoichiometric slabs in vacuum, at 0 K, with the film strained to the substrate. Indices are on the axes of each space group's standard setting. Each crystal was relaxed beforehand in r²SCAN+rVV10 in VASP. The learned potential PET-MAD ranked its faces and endings, and with D3 chose the arrangement, and but for magnetic metals and some other magnets set the film's thinning and inner displacements and each slab's far face, which DFT holds as they are. r²SCAN+rVV10 in our DFT code (PAW, 480 eV, dipole correction) relaxed up to 6 Å on each side of the interface, and the same atoms of each slab alone, for up to three pairs of endings. The values are those of the pair with the highest work of separation less the cost of its two cuts, which is the potential's less what the bare slabs gain in DFT.", "check_against_measurements": {"summary": "The works were compared with published values for 30 pairs. The 6 pairs of solid elements, whose values rest on estimated surface energies, were 0.27 J/m² off (root mean square), but the 24 of a metal on a carbide, nitride or boride, mostly measured as liquid drops and then raised by 28% (the median by which the solid metals' calculated surface energies exceed their liquids' measured surface tensions), were 1.3 J/m² too high on average, and their differences hardly beat predicting none (1.15 against 1.26 J/m²). The work functions of 41 faces, nearly all of elements, were 0.31 eV off, and 0.11 eV too low on average. Works between other compounds, and the distance, are unchecked. About a fifth of the library was added after this comparison: most of its magnets, ordered alloys and semimetals, every crystal of over 24 atoms, and those with Pr, Nd or a noble gas.", "properties": {"work of separation": {"bar": "missed, with an error in a change of 1.18 J/m², against a bar of 0.45 and 1.44 for predicting no change", "least_change_taken_as_resolved": "1.45 J/m²"}, "contact potential": {"bar": "missed, with an error in a change of 0.41 eV, against a bar of 0.30 and 0.82 for predicting no change", "least_change_taken_as_resolved": "0.45 eV"}}}, "warnings": ["Nothing tests how far the two crystals would react in time, or whether this interface could be grown. Other faces, endings or oxygen contents can give very different values."], "substrate": {"formula": "HfH2", "space_group": "I4/mmm", "lattice_lengths_A": [3.45, 3.45, 4.309], "face": "(101)", "cells_in_the_ending": 1, "outer_planes_before_relaxing": "H, Hf at 0.7 Å, H at 1.3 Å, H at 2.7 Å", "on_the_relaxed_bare_face": "each element's outermost atom lies at a depth of 0.0 Å for H and 0.9 Å for Hf", "bare_work_function_eV": 3.8}, "film": {"formula": "FeCo", "space_group": "Pm-3m", "lattice_lengths_A": [2.828, 2.828, 2.828], "face": "(110)", "cells_in_the_ending": 1, "outer_planes_before_relaxing": "FeCo, FeCo at 2.0 Å", "on_the_relaxed_bare_face": "each element's outermost atom lies at a depth of 0.0 Å for Fe and 0.1 Å for Co", "note": "The lattice lengths are the unstrained crystal's, and the bare levels the strained film's.", "bare_work_function_eV": 5.06}, "fit": "6 cells of FeCo(110) on 7 of HfH₂(101), with [001] along [10-1], in 66.7 Å² and 156 atoms; the film is strained by +0.6% and −2.4% in the plane and +1.0% along its normal", "values": {"work_of_separation_J_per_m2": 3.36, "shortest_distance_across_A": 1.83, "contact_potential_eV": 1.26}, "standard_errors": {}, "definitions": {"work_of_separation_J_per_m2": "The energy to part the interface into two relaxed slabs, with the film still strained.", "shortest_distance_across_A": "The shortest distance between an atom of the substrate and one of the film.", "contact_potential_eV": "The film's work function less the substrate's, on the bare faces that join."}, "search": ["the learned potential PET-MAD, with D3's dispersion, relaxed 32 placings, and has a work of separation of 3.72 J/m² for this one", "HfH₂ ends, before relaxing and in one cell of its face, in H, Hf at 0.7 Å, H at 1.3 Å, H at 2.7 Å", "FeCo ends, before relaxing and in one cell of its face, in FeCo, FeCo at 2.0 Å", "the potential has no spin, and was given Cr in place of Fe and Ni in place of Co", "in the search, ferromagnetic FeCo kept its bulk's structure throughout"], "other_endings": [], "bonding": "shortest distance across 1.83 Å (Fe–H, the film's atom first); contacts within 1.17 times their covalent radii and 0.7 Å of both atoms' shortest: Fe–H 4.5 per nm² at 1.83–1.87 Å, Co–Hf 6.0 per nm² at 2.51–2.65 Å, Fe–Hf 4.5 per nm² at 2.84–3.10 Å", "structure": {"cell_A": [[-4.681, 2.926, 0.0], [-8.74, -8.777, 0.0], [0.0, 0.0, 34.56]], "symbols": "H Hf H H Hf H H Hf H H Hf H H Hf H H Hf H H Hf H H Hf H H Hf H H Hf H H Hf H H Hf H H Hf H H Hf H H Hf H H Hf H H Hf H H Hf H H Hf H H Hf H H Hf H H Hf H H Hf H H Hf H H Hf H H Hf H H Hf H H Hf H Fe Co Fe Co Fe Co Fe Co Fe Co Fe Co Fe Co Fe Co Fe Co Fe Co Fe Co Fe Co Fe Co Fe Co Fe Co Fe Co Fe Co Fe Co Fe Co Fe Co Fe Co Fe Co Fe Co Fe Co Fe Co Fe Co Fe Co Fe Co Fe Co Fe Co Fe Co Fe Co Fe Co Fe Co Fe Co Fe Co", "substrate_atoms": 84, "positions_from_the_learned_potential_A": [[-9.18, -4.44, 6.52], [-10.78, -3.44, 7.33], [-7.74, -5.34, 8.02], [-6.33, -6.22, 9.35], [-7.96, -5.2, 10.09], [-9.58, -4.19, 10.76], [-8.1, -5.1, 12.11], [-9.72, -4.1, 12.8], [-6.64, -6.01, 13.47], [-9.81, -4.01, 14.82], [-10.0, -5.94, 15.58], [-8.23, -4.78, 16.31], [-5.92, -4.44, 6.52], [-7.52, -3.44, 7.33], [-9.17, -2.41, 8.02], [-7.75, -3.3, 9.35], [-9.38, -2.28, 10.09], [-6.32, -4.19, 10.76], [-9.54, -2.19, 12.11], [-6.47, -4.09, 12.78], [-8.07, -3.08, 13.45], [-6.55, -4.02, 14.8], [-6.74, -5.93, 15.58], [-5.11, -4.99, 16.23], [-7.35, -1.51, 6.52], [-4.27, -3.44, 7.33], [-5.91, -2.41, 8.02], [-4.5, -3.3, 9.35], [-6.13, -2.28, 10.09], [-7.75, -1.26, 10.76], [-6.29, -2.17, 12.11], [-7.92, -1.16, 12.77], [-4.84, -3.07, 13.46], [-8.03, -1.04, 14.78], [-8.15, -2.95, 15.53], [-6.52, -1.94, 15.98], [-4.09, -1.51, 6.52], [-5.69, -0.52, 7.33], [-2.66, -2.41, 8.02], [-5.92, -0.37, 9.35], [-2.87, -2.28, 10.09], [-4.5, -1.26, 10.76], [-3.03, -2.17, 12.11], [-4.65, -1.15, 12.77], [-6.25, -0.15, 13.43], [-4.74, -1.08, 14.77], [-4.93, -2.96, 15.56], [-3.27, -2.0, 16.19], [-5.52, 1.42, 6.52], [-2.44, -0.52, 7.33], [-4.08, 0.51, 8.02], [-2.67, -0.37, 9.35], [-4.3, 0.65, 10.09], [-5.92, 1.66, 10.76], [-4.46, 0.76, 12.11], [-1.4, -1.14, 12.77], [-3.01, -0.14, 13.46], [-1.54, -1.06, 14.78], [-6.37, -0.05, 15.51], [-4.74, 0.91, 15.98], [-11.01, -7.36, 6.52], [-3.87, 2.41, 7.33], [-0.83, 0.51, 8.02], [-4.1, 2.56, 9.35], [-1.04, 0.65, 10.09], [-2.67, 1.66, 10.76], [-9.93, -8.01, 12.11], [-11.55, -7.01, 12.78], [-13.16, -6.01, 13.45], [-11.64, -6.95, 14.8], [-3.13, -0.08, 15.57], [-10.14, -7.82, 16.22], [-7.75, -7.36, 6.52], [-9.35, -6.37, 7.33], [-11.0, -5.34, 8.02], [-9.58, -6.22, 9.35], [-11.21, -5.2, 10.09], [-8.15, -7.11, 10.76], [-11.35, -5.1, 12.11], [-8.29, -7.01, 12.8], [-9.9, -6.01, 13.47], [-8.39, -6.94, 14.82], [-4.55, 2.81, 15.53], [-11.68, -5.1, 16.32], [-4.49, 1.12, 28.04], [-4.38, -1.32, 28.04], [-5.55, -0.59, 26.02], [-3.32, 0.38, 26.02], [-4.49, 1.12, 24.0], [-4.38, -1.32, 24.0], [-5.55, -0.59, 21.98], [-3.32, 0.38, 21.98], [-4.49, 1.12, 19.96], [-4.38, -1.32, 19.96], [-5.55, -0.59, 17.94], [-3.32, 0.38, 17.94], [-11.09, -4.25, 28.04], [-10.99, -6.69, 28.04], [-12.16, -5.96, 26.02], [-9.92, -4.98, 26.02], [-11.09, -4.25, 24.0], [-10.99, -6.69, 24.0], [-12.16, -5.96, 21.98], [-9.92, -4.98, 21.98], [-11.09, -4.25, 19.96], [-10.99, -6.69, 19.96], [-12.16, -5.96, 17.94], [-9.92, -4.98, 17.94], [-2.15, -0.35, 28.04], [-6.72, 0.14, 28.04], [-3.21, -2.05, 26.02], [-5.66, 1.85, 26.02], [-2.15, -0.35, 24.0], [-6.72, 0.14, 24.0], [-3.21, -2.05, 21.98], [-5.66, 1.85, 21.98], [-2.15, -0.35, 19.96], [-6.72, 0.14, 19.96], [-3.21, -2.05, 17.94], [-5.66, 1.85, 17.94], [-8.75, -5.71, 28.04], [-8.65, -8.15, 28.04], [-9.82, -7.42, 26.02], [-7.58, -6.44, 26.02], [-8.75, -5.71, 24.0], [-8.65, -8.15, 24.0], [-9.82, -7.42, 21.98], [-7.58, -6.44, 21.98], [-8.75, -5.71, 19.96], [-8.65, -8.15, 19.96], [-9.82, -7.42, 17.94], [-7.58, -6.44, 17.94], [-6.62, -2.3, 28.04], [-6.52, -4.74, 28.04], [-7.69, -4.0, 26.02], [-5.45, -3.03, 26.02], [-6.62, -2.3, 24.0], [-6.52, -4.74, 24.0], [-7.69, -4.0, 21.98], [-5.45, -3.03, 21.98], [-6.62, -2.3, 19.96], [-6.52, -4.74, 19.96], [-7.69, -4.0, 17.94], [-5.45, -3.03, 17.94], [-4.28, -3.76, 28.04], [-8.86, -3.27, 28.04], [-10.03, -2.54, 26.02], [-7.79, -1.57, 26.02], [-4.28, -3.76, 24.0], [-8.86, -3.27, 24.0], [-10.03, -2.54, 21.98], [-7.79, -1.57, 21.98], [-4.28, -3.76, 19.96], [-8.86, -3.27, 19.96], [-10.03, -2.54, 17.94], [-7.79, -1.57, 17.94]], "relaxed_positions_A": [[-9.18, -4.44, 6.52], [-10.78, -3.44, 7.33], [-7.74, -5.34, 8.02], [-6.33, -6.22, 9.35], [-7.96, -5.2, 10.09], [-9.58, -4.19, 10.76], [-8.16, -5.05, 12.1], [-9.81, -4.03, 12.77], [-6.75, -5.96, 13.45], [-9.96, -3.96, 14.8], [-10.17, -5.86, 15.52], [-8.51, -4.85, 16.31], [-5.92, -4.44, 6.52], [-7.52, -3.44, 7.33], [-9.17, -2.41, 8.02], [-7.75, -3.3, 9.35], [-9.38, -2.28, 10.09], [-6.32, -4.19, 10.76], [-9.6, -2.13, 12.1], [-6.54, -4.03, 12.79], [-8.16, -3.02, 13.45], [-6.63, -3.94, 14.82], [-6.9, -5.82, 15.52], [-5.19, -4.99, 16.17], [-7.35, -1.51, 6.52], [-4.27, -3.44, 7.33], [-5.91, -2.41, 8.02], [-4.5, -3.3, 9.35], [-6.13, -2.28, 10.09], [-7.75, -1.26, 10.76], [-6.34, -2.12, 12.12], [-8.0, -1.09, 12.79], [-4.91, -3.03, 13.53], [-8.11, -1.03, 14.85], [-8.29, -3.0, 15.49], [-6.72, -1.93, 16.21], [-4.09, -1.51, 6.52], [-5.69, -0.52, 7.33], [-2.66, -2.41, 8.02], [-5.92, -0.37, 9.35], [-2.87, -2.28, 10.09], [-4.5, -1.26, 10.76], [-3.1, -2.13, 12.11], [-4.73, -1.11, 12.83], [-6.34, -0.1, 13.48], [-4.78, -1.07, 14.86], [-5.04, -2.95, 15.72], [-3.29, -2.0, 16.17], [-5.52, 1.42, 6.52], [-2.44, -0.52, 7.33], [-4.08, 0.51, 8.02], [-2.67, -0.37, 9.35], [-4.3, 0.65, 10.09], [-5.92, 1.66, 10.76], [-4.53, 0.79, 12.12], [-1.5, -1.1, 12.79], [-3.08, -0.1, 13.53], [-1.59, -1.02, 14.85], [-6.4, -0.05, 15.54], [-4.86, 1.05, 16.21], [-11.01, -7.36, 6.52], [-3.87, 2.41, 7.33], [-0.83, 0.51, 8.02], [-4.1, 2.56, 9.35], [-1.04, 0.65, 10.09], [-2.67, 1.66, 10.76], [-10.0, -7.99, 12.1], [-11.64, -6.97, 12.79], [-13.26, -5.96, 13.45], [-11.74, -6.93, 14.82], [-3.2, -0.01, 15.72], [-10.18, -7.76, 16.17], [-7.75, -7.36, 6.52], [-9.35, -6.37, 7.33], [-11.0, -5.34, 8.02], [-9.58, -6.22, 9.35], [-11.21, -5.2, 10.09], [-8.15, -7.11, 10.76], [-11.43, -5.07, 12.1], [-8.39, -6.96, 12.77], [-9.99, -5.95, 13.45], [-8.52, -6.85, 14.8], [-4.58, 2.93, 15.5], [-11.75, -4.83, 16.31], [-4.13, 0.89, 28.06], [-4.03, -1.55, 28.06], [-5.2, -0.82, 26.04], [-2.96, 0.16, 26.04], [-4.13, 0.89, 24.02], [-4.03, -1.55, 24.02], [-5.2, -0.81, 22.01], [-2.96, 0.17, 22.01], [-4.15, 0.91, 20.03], [-4.03, -1.55, 20.03], [-5.17, -0.83, 17.97], [-2.97, 0.16, 18.21], [-10.74, -4.47, 28.06], [-10.63, -6.91, 28.06], [-11.8, -6.18, 26.04], [-9.57, -5.2, 26.04], [-10.74, -4.47, 24.02], [-10.63, -6.91, 24.02], [-11.8, -6.17, 22.0], [-9.56, -5.2, 22.0], [-10.73, -4.48, 19.96], [-10.63, -6.9, 19.99], [-11.81, -6.22, 17.92], [-9.53, -5.18, 18.0], [-1.79, -0.57, 28.06], [-6.37, -0.08, 28.06], [-2.86, -2.28, 26.04], [-5.3, 1.62, 26.04], [-1.79, -0.57, 24.02], [-6.37, -0.08, 24.02], [-2.86, -2.28, 22.01], [-5.3, 1.63, 22.03], [-1.76, -0.59, 20.01], [-6.37, -0.08, 19.99], [-2.92, -2.24, 17.95], [-5.31, 1.6, 17.96], [-8.4, -5.94, 28.06], [-8.29, -8.37, 28.06], [-9.46, -7.64, 26.04], [-7.23, -6.67, 26.04], [-8.4, -5.94, 24.02], [-8.29, -8.37, 24.02], [-9.46, -7.64, 22.0], [-7.23, -6.67, 22.0], [-8.39, -5.94, 19.96], [-8.3, -8.37, 19.97], [-9.54, -7.62, 17.92], [-7.23, -6.71, 17.99], [-6.26, -2.52, 28.06], [-6.16, -4.96, 28.06], [-7.33, -4.23, 26.04], [-5.09, -3.25, 26.04], [-6.26, -2.52, 24.02], [-6.16, -4.96, 24.02], [-7.33, -4.23, 22.0], [-5.09, -3.26, 22.01], [-6.29, -2.51, 20.03], [-6.17, -4.97, 19.99], [-7.3, -4.2, 17.92], [-5.1, -3.24, 18.21], [-3.92, -3.99, 28.06], [-8.5, -3.5, 28.06], [-9.67, -2.77, 26.04], [-7.43, -1.79, 26.04], [-3.92, -3.99, 24.02], [-8.5, -3.5, 24.02], [-9.67, -2.77, 22.0], [-7.43, -1.79, 22.03], [-3.9, -4.0, 20.01], [-8.5, -3.49, 19.97], [-9.72, -2.7, 17.92], [-7.42, -1.78, 17.96]], "largest_force_eV_per_A": 0.06}, "run_times": ["structure search with the learned potential PET-MAD and D3 (156 atoms): 186 s on 16 vCPUs (AMD EPYC).", "r²SCAN+rVV10 relaxation of a slab in our DFT code, 5 runs (72 to 156 atoms): 219 to 4,107 s each on 16 vCPUs (Intel Xeon).", "r²SCAN+rVV10 single point of a slab in our DFT code (156 atoms): 419 s on 60 vCPUs (AMD EPYC).", "r²SCAN+rVV10 single point of a slab in our DFT code, 2 runs (72 to 84 atoms): 96 to 368 s each on 16 vCPUs (Intel Xeon)."]}